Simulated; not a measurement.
{"formula": "As4S3", "space_group": "Pnma", "property": "the elastic constants, and the bulk, shear and Young's moduli", "method": {"name": "small strains, starting from the crystal as relaxed in PBE", "program": "our DFT code", "run_in": "PBE", "as_run": ["Our DFT code strained the relaxed crystal, in PBE."], "in_general": "The cell is strained slightly along each independent direction, its atoms are relaxed, and the elastic constants are read from the stresses, in the ground state's own method and magnetic order. The moduli are Hill's means for a dense polycrystal at 0 K. They say how a perfect crystal gives at first, and nothing of when it yields or breaks. Our DFT code, VASP or ABINIT gives the forces and stresses, and our own scripts fit the constants to them. Outside our DFT code they also relax the atoms, and they correct VASP's stress for its cutoff.", "caveats": ["Another known form has the same space group, so a measurement may be of that."]}, "notes": ["Our DFT code strained the relaxed crystal, in PBE."], "caution": "Some of these results are doubtful; see the notes after them.", "structure": {"cell": {"a": 9.639, "b": 8.9, "c": 11.274}, "sites": [["As", "4c", 0.0128, 0.25, 0.0867], ["As", "4c", 0.1721, 0.25, 0.5411], ["As", "8d", 0.153, 0.6081, 0.7828], ["S", "4c", 0.4011, 0.25, 0.5864], ["S", "8d", 0.1737, 0.0586, 0.4085]], "relaxed_in": "PBE", "starting_structure": "a measured one from the Crystallography Open Database"}, "values": {"bulk_modulus_in_GPa": null, "shear_modulus_in_GPa": null, "Young's_modulus_in_GPa": null}, "notes_on_the_results": {"notes": ["Stiffness: a strain of about 1% moves atoms by up to 0.24 Å, too far for the stresses to be taken as linear in it, so there are no reliable elastic constants. The crystal is very soft along that motion, or unstable. Atoms of the site As3 move furthest, one of them roughly along [02−1], under the strain ε₁ = +1%, ε₄ = +1.5% (x along a and y in the plane of a and b).", "A linear fit to the stresses all the same gives, in GPa, C₁₁ = 2.4, C₁₂ = 0.8, C₁₃ = 0.6, C₂₂ = 1.5, C₂₃ = 1.1, C₃₃ = 1.6, C₄₄ = −0.2, C₅₅ = 0.9, C₆₆ = 0.6 (atoms relaxed under strains of about 1%, x along a and y in the plane of a and b). By those the crystal would be mechanically unstable. These numbers may be far off, and don't count as results."], "on_the_method": {"caveats": ["Its layers, chains or molecules are all but unbound in this functional, so its volume probably depends on where the relaxation stopped."]}}, "run_times": {"this_calculation": ["Our DFT code, PBE relaxation in a fixed cell for the elastic constants, 6 runs (28 atoms, 24 k-points): from 31 s (7 steps) to 75 s (17 steps) on 16 vCPUs (AMD EPYC), summing to 4.5 min."]}}